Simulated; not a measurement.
{"material": "Ni₃In₇ with Cu on 1 of 6 Ni sites and Sb on 1 of 14 In sites", "family": "alloyed compounds of solder joints and wire bonds", "design": {"compound": "Ni3In7", "pad_additive": "Cu", "pad_percent": 10, "solder_additive": "Sb", "solder_percent": 10}, "formula": "Ni5CuIn13Sb", "started_from": "a structure of the plain compound from a list of calculated crystals, copied from a like compound's, which a learned potential may have relaxed", "space_group_of_that_start": "Im-3m", "method": "r²SCAN, at 0 K, with the cell and atoms relaxed and without spin–orbit coupling", "check_against_measurements": {"summary": "For plain compounds the change of volume passed its check against diffraction, where differences between two missed by 1.6 percentage points (root mean square, 106 crystals), or 2.1 for those of Fe and Co (19). So did an additive's effect on it in alloys without Fe or Co, missing by 0.8 in 10 series. The heat was compared with calorimetry on 52 crystals, and on 11 additions, whose effects it missed by 3.7 kJ for each mole of atoms, against a bar of 2.5, and the energy above rivals is unchecked.", "properties": {"change of volume": {"bar": "missed, with an error in an additive's effect of 1.01 percentage points in alloys with Fe or Co, the only ones that missed, against a bar of 1 and 1.7 for predicting no change", "least_change_taken_as_resolved": "2.2 percentage points"}, "heat of reaction": {"bar": "missed, with an error in a change of 11 kJ for each mole of atoms, against a bar of 8 and 27 for predicting no change", "least_change_taken_as_resolved": "11.1 kJ/mol of atoms"}}}, "warnings": "The compound is in the lowest of the ordered structures that were tried, which isn't always the one that is known, and it may form only when hot or under pressure. Most measured compounds of Cu, Ni, Fe and Co give out more heat than is calculated, so a positive heat needn't mean that one doesn't form. The rivals are the elements and a list of binary compounds, calculated in the same way, with no solid solutions or ternary compounds. Phonons aren't tested.", "volume_change_on_forming_from_the_solid_elements_percent": -9.94, "heat_of_formation_kJ_per_mole_of_atoms": -14.13, "energy_above_its_rivals_kJ_per_mole_of_atoms": 3.18, "rivals_lowest_mixture_by_shares_of_the_atoms": {"Cu7In3": 0.071, "InSb": 0.1, "Ni2In3": 0.014, "Ni3In7": 0.814}, "largest_move_of_an_atom_on_relaxing_angstrom": 0.13, "largest_strain_of_the_cells_shape_percent": 1.0, "passes_the_test_of_stability": true, "test_of_stability": "On relaxing, no atom moves by over 0.6 Å and the cell's shape strains by at most 12%. The crystal also lies at most 5 kJ for each mole of atoms above its rivals, or, if the compound without additives already lies above its own rivals, at most 5 kJ more than that.", "volume_cubic_angstrom_per_atom": 19.685, "density_g_per_cm3": 8.315, "structure_before_relaxing": {"cell_angstrom": [[4.6099, -6.5194, 0.0], [4.6099, 6.5194, 0.0], [-4.6099, 0.0, 6.5194]], "symbols": ["In", "In", "In", "In", "In", "In", "In", "In", "In", "In", "In", "In", "Sb", "In", "Cu", "Ni", "Ni", "Ni", "Ni", "Ni"], "fractional_positions": [[0.25, 0.75, 0.5], [-0.0, -0.0, 0.67662], [-0.0, -0.0, 0.32338], [0.25, 0.5, 0.75], [0.5, 0.75, 0.25], [-0.0, 0.32338, 0.0], [0.67662, 0.0, 0.0], [0.67662, 0.67662, 0.67662], [0.5, 0.25, 0.75], [-0.0, 0.67662, 0.0], [0.32338, -0.0, 0.0], [0.75, 0.5, 0.25], [0.32338, 0.32338, 0.32338], [0.75, 0.25, 0.5], [0.34711, 0.34711, 0.0], [-0.0, 0.34711, 0.34711], [0.65289, 0.65289, 0.0], [0.34711, -0.0, 0.34711], [0.65289, 0.0, 0.65289], [-0.0, 0.65289, 0.65289]]}, "structure_after_relaxing": {"cell_angstrom": [[4.637, -6.4841, 0.0301], [4.637, 6.4841, 0.0301], [-4.5944, -0.0, 6.5173]], "symbols": ["In", "In", "In", "In", "In", "In", "In", "In", "In", "In", "In", "In", "Sb", "In", "Cu", "Ni", "Ni", "Ni", "Ni", "Ni"], "fractional_positions": [[0.25083, 0.75813, 0.50126], [-0.00543, -0.00543, 0.67611], [-0.00991, -0.00991, 0.32087], [0.25388, 0.50813, 0.75137], [0.50629, 0.76531, 0.25261], [-0.01344, 0.31664, -0.00816], [0.67699, 0.00048, 0.00101], [0.67836, 0.67836, 0.67917], [0.50813, 0.25388, 0.75137], [0.00048, 0.67699, 0.00101], [0.31664, -0.01344, -0.00816], [0.76531, 0.50629, 0.25261], [0.32, 0.32, 0.329], [0.75813, 0.25083, 0.50126], [0.35489, 0.35489, 0.0082], [0.0111, 0.35305, 0.35386], [0.63772, 0.63772, -0.00234], [0.35305, 0.0111, 0.35386], [0.64127, -0.0043, 0.64255], [-0.0043, 0.64127, 0.64255]]}, "additives_sites": "One ordered arrangement, the lowest that the learned potential PET-MAD found on relaxing candidates. It also gave the starting volume.", "run_times": ["search of arrangements with the learned potential PET-MAD (20 atoms): 24 s on 16 vCPUs (AMD EPYC).", "r²SCAN relaxation of the cell, 2 runs (20 atoms): 710 to 1,430 s each on 16 vCPUs (Intel Xeon).", "r²SCAN bands in the DFT code (20 atoms): 211 s on 16 vCPUs (Intel Xeon)."]}